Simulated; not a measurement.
{"formula": "CsAg5Te3", "space_group": "P4_2/mnm", "property": "relaxed structure and ground state", "method": {"name": "MS2", "program": "VASP 6.6.1", "in_general": "The crystal is relaxed with density functional theory in VASP, a plane-wave PAW code, using MS2, a meta-GGA functional, with spin. DFT starts from a learned potential's guess (PET-MAD or PET-OMat) where that lies near the starting structure, and from the starting structure too where the guess goes far. A few collinear magnetic orders are tried wherever a moment survives, and the relaxation keeps the starting symmetry unless such an order lowers it. All this is at 0 K, for perfectly ordered crystals, without zero-point energy, spin–orbit coupling, a Hubbard U or long-range dispersion forces. VASP gives the energies, forces and stresses, and our own optimiser moves the atoms and the cell, with the stress corrected for the finite cutoff. In our tests, runs on one structure settled in states up to 0.17 eV per atom apart, and volumes were up to 8% too small."}, "values": {"volume_Å3_per_atom": 26.65, "density_g_per_cm3": 7.3, "formation_energy_eV_per_atom": -0.301, "band_gap_eV": 0.0, "magnetic_order": "none"}, "structure": {"cell": {"a": 14.591, "c": 4.506}, "sites": [["Cs", "4f", 0.1106, 0.1106, 0], ["Ag", "4g", 0.1832, 0.8168, 0], ["Ag", "8i", 0.0141, 0.3983, 0], ["Ag", "8i", 0.2089, 0.4148, 0], ["Te", "4f", 0.3964, 0.3964, 0], ["Te", "8i", 0.1753, 0.6139, 0]], "relaxed_in": "MS2", "starting_structure": "a measured one from the Crystallography Open Database", "before_relaxation": {"space_group": "P4_2/mnm", "cell": {"a": 14.672, "c": 4.601}, "sites": [["Cs", "4f", 0.1133, 0.1133, 0], ["Ag", "4g", 0.1762, 0.8238, 0], ["Ag", "8i", 0.0177, 0.3955, 0], ["Ag", "8i", 0.2142, 0.4184, 0], ["Te", "4f", 0.4003, 0.4003, 0], ["Te", "8i", 0.1721, 0.6154, 0]]}}, "measured": ["Measured at an unlisted temperature: a = 14.672 Å and c = 4.601 Å (Li et al., Journal of Alloys and Compounds, 1995; COD 1509919). The relaxed volume is 3.1% smaller. In the measured cell, the relaxed fractional coordinates put every atom within 0.15 Å of its measured place."], "notes_on_the_results": {"notes": ["Relaxed CsAg₅Te₃: space group P4_2/mnm, 36 atoms in the primitive cell, 26.65 Å³ per atom, 7.30 g/cm³", "Neighbours: Cs has 8 Te at 3.85 Å [CsTe₈ cube]. Ag1 has 4 Te (2 at 2.79 and 2 at 2.96 Å) and 4 Ag at 3.10 Å [AgTe₄ tetrahedron, angles 94 to 114°]. Ag2 has 3 Te (1 at 2.77 and 2 at 2.89 Å) and 8 Ag at 2.85 to 3.10 Å. Ag3 has 4 Te (1 at 2.75 and 3 at 2.95 Å) and 5 Ag (1 at 2.85 and 4 at 3.10 Å) [AgTe₄ tetrahedron, angles 99 to 115°]. Te1 has 4 Ag (2 at 2.75 and 2 at 2.79 Å) and 4 Cs at 3.85 Å [TeAg₄Cs₄ square antiprism]. Te2 has 7 Ag at 2.77 to 2.96 Å and 2 Cs at 3.85 Å.", "Formation energy: −0.301 eV per atom, from bcc Cs (space group Im-3m), fcc Ag (space group Fm-3m) and trigonal Te (space group P3_121).", "Magnetism: no moments. No lower state came from starting with parallel spins.", "Band gap (MS2): none, or under 0.05 eV, as the valence and conduction bands touch or nearly do. They are at most 0.01 eV apart, and the search goes no further. The density of states at the Fermi level, averaged over about 0.1 eV, is 0.02 per eV per atom."]}, "run_times": {"this_calculation": ["The learned potential PET-MAD, first guess at the structure, which DFT may not use (36 atoms): 12 s on 4 vCPUs (AMD EPYC).", "VASP, MS2 single point, 4 runs (36 atoms): from 13 min (6 k-points, spin-polarised, light settings) to 24 min (32 k-points, spin-polarised, light settings) on 16 vCPUs (AMD EPYC), summing to 77 min.", "The learned potential PET-OMat, finite-difference Hessian to precondition DFT's relaxation (36 atoms): 14 s on 4 vCPUs (AMD EPYC).", "VASP, MS2 relaxation (36 atoms, 20 k-points, 4 steps): 64 min on 16 vCPUs (AMD EPYC).", "VASP, MS2 single point with band energies (36 atoms, 81 k-points, bands at 130 k-points): 2.2 h on 32 vCPUs (AMD EPYC).", "Together these used 107 vCPU-hours."]}}